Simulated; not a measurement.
{"material": "amorphous SiO₂/largely crystalline HfO₂ with an oxide layer of 50% Lu and 50% Tl", "family": "dipole layers between amorphous silica and largely crystalline hafnia", "design": {"dopant": "Tl", "codopant": "Lu", "share": 50}, "added_cations_1e14_per_cm2": {"Lu": 3.63, "Tl": 3.63}, "method": "Learned potentials made this structure. NEP89 quenched the two films, and PET-MAD relaxed them, and then, with every mass set to 25 u, melted the middle of the stack at 5000 K, held it at 3200 K for 4.5 ps, cooled it to 1400 K in 9 ps and then to 100 K, and relaxed it. r²SCAN at 500 eV (PAW, Γ point, dipole correction) then relaxed it for up to 12 steps, towards 0.12 eV/Å. Atoms tagged 0 stayed where the potentials put them, and those tagged 2 moved as one body. The undoped stacks' and crystalline oxides' values were calculated beforehand in the DFT code, with the same PAW files. A threshold shift is the vacuum step of a blank, which is the same stack with a layer of HfO₂, less this stack's.", "check_against_measurements": "This method missed its check: for six elements, differences between mean shifts were 0.32 V off, where 0.25 was allowed and predicting no change gives 0.44. That supports a large change's direction, and not its size. The other quantities are unchecked. No measured shift was compared for Lu. No measured shift was compared for Tl.", "limits": "There is no silicon channel, gate metal or fixed charge, and the layer was put at the interface by hand. The potentials have no explicit long-range electrostatics. PET-MAD's energies favour large dipoles more than r²SCAN's do, so it probably exaggerates differences between layers. The slab's free faces can set its gap. The melt's height is fixed by an assumed volume for each oxide, which the added thickness mostly repeats.", "note": "This is one small glass. Its step scatters from glass to glass by 0.6 to 1.2 V, depending on the layer, so only the mean of many is a prediction. A state's shares are as the DFT code divides it among the atoms, and another division would give other shares.", "zero_of_the_shifts": "The blank only adds HfO₂ to HfO₂, which should shift nothing, yet its vacuum step lies 0.26 ± 0.05 V from that of the stack with no layer, for an unknown cause. So the zero of these shifts is unsure by about that much, and those from the blank were mostly more negative than the measured ones.", "threshold_shift_of_all_cells_V": {"mean": -0.734, "standard_error": 0.084, "cells": 125, "mean_from_the_stack_with_no_layer": -0.454}, "r2SCAN": {"vacuum_step_hafnia_less_silica_eV": -1.152, "slab_gap_eV": 3.506, "highest_filled_state_shares": {"O": 0.58, "Si": 0.0, "Hf": 0.05, "Lu": 0.0, "Tl": 0.37}, "lowest_empty_state_shares": {"O": 0.42, "Si": 0.0, "Hf": 0.33, "Lu": 0.0, "Tl": 0.24}, "threshold_shift_V": 0.049, "largest_force_left_eV_per_angstrom": 0.102, "dopants": {"Lu": {"effective_coordination_number": 4.64, "oxygen_bond_angstrom": 2.187, "share_of_its_oxygens_on_Si": 0.31, "share_of_its_oxygens_on_Hf": 0.75}, "Tl": {"effective_coordination_number": 4.22, "oxygen_bond_angstrom": 2.748, "share_of_its_oxygens_on_Si": 0.41, "share_of_its_oxygens_on_Hf": 0.76}}, "Si_O_Si_bridges": 44, "oxygens_on_one_Si": 9, "O_O_bonds": 0}, "structure_from_the_learned_potentials": {"cell_angstrom": [10.5, 10.5, 29.0], "elements": "O Si O Si O O Si Si O Si O Si O O O O Si O O O O Si Si O O O Si O O O O O Si O O O O Si O O O O Si O O Si Si Si O O O Si O O Si O O O O O O Si Si O O O O O Si Si Si Si O O O O O Hf O Hf O Hf O O O O Hf O O O Hf O O O Hf Hf O O O O O Hf O O O Hf O O O O O Hf Hf Hf Hf Hf Hf O O Hf O O O O Hf Hf O Hf O O Hf O Hf O O O O Hf Hf Hf O O O O O Lu Tl O Tl Lu Lu Lu O O O O Tl O Tl O", "tags": "1100011110000011101010000110011010101000100101000000110010011111111111001212111211112212122112111112212212221221121221222122121222221111221212111111111111111111", "positions_angstrom": [[6.678, 1.462, 11.971], [6.372, 1.106, 10.434], [5.775, 4.204, 5.513], [0.482, 7.724, 6.156], [7.397, 4.171, 7.523], [2.831, 3.804, 9.98], [4.535, 7.711, 11.632], [3.613, 7.677, 14.609], [3.898, 0.95, 12.744], [7.151, 4.893, 6.076], [1.87, 5.605, 8.392], [2.647, 4.184, 8.402], [4.549, 8.046, 6.414], [10.038, 4.964, 7.388], [6.84, 2.4, 9.575], [7.306, 5.119, 10.042], [6.522, 6.48, 9.722], [0.224, 9.252, 5.612], [7.631, 7.679, 9.665], [6.677, 8.81, 7.527], [4.724, 1.097, 10.36], [1.114, 0.074, 6.065], [10.056, 5.0, 5.757], [2.691, 8.866, 8.318], [0.391, 0.531, 7.433], [1.303, 5.367, 11.642], [2.013, 3.951, 11.398], [0.072, 7.45, 7.732], [1.223, 1.496, 5.283], [10.126, 5.842, 9.846], [9.568, 1.186, 12.373], [8.544, 4.627, 5.252], [2.286, 8.55, 9.912], [0.797, 4.043, 5.276], [0.98, 2.667, 11.449], [3.434, 2.932, 5.568], [6.96, 10.225, 9.854], [5.918, 7.465, 7.045], [4.088, 4.281, 7.667], [10.306, 6.548, 5.274], [4.263, 7.304, 13.152], [8.363, 1.619, 7.618], [0.286, 5.98, 8.412], [9.006, 3.369, 11.135], [2.669, 10.062, 6.118], [0.669, 7.352, 14.335], [9.507, 0.617, 8.24], [7.537, 9.067, 8.873], [5.611, 6.534, 8.338], [2.092, 7.518, 6.104], [8.942, 9.605, 8.345], [4.738, 3.371, 6.47], [7.05, 4.232, 12.522], [9.882, 1.25, 9.712], [7.131, 2.637, 8.008], [1.788, 3.089, 7.53], [0.351, 7.499, 12.728], [5.706, 2.26, 7.241], [6.842, 6.506, 6.108], [10.094, 6.349, 15.004], [4.926, 9.292, 11.632], [10.001, 2.072, 11.097], [8.156, 4.742, 11.387], [5.707, 6.744, 11.098], [2.998, 3.633, 12.642], [0.881, 7.874, 10.35], [3.378, 7.512, 10.536], [2.568, 9.994, 10.706], [3.934, 0.068, 11.38], [0.168, 6.536, 11.313], [1.808, 2.898, 5.892], [3.081, 8.616, 6.752], [1.389, 7.907, 19.124], [1.955, 8.983, 23.744], [9.788, 3.477, 14.23], [5.456, 8.981, 23.74], [6.723, 2.893, 18.427], [0.259, 6.264, 19.546], [9.18, 7.984, 19.509], [3.706, 2.584, 23.306], [7.793, 1.793, 15.432], [8.27, 4.386, 18.55], [9.016, 5.382, 20.187], [4.93, 4.465, 16.857], [3.708, 4.053, 21.915], [7.208, 4.052, 21.924], [10.078, 4.559, 15.937], [1.964, 6.54, 23.688], [2.713, 1.219, 15.347], [0.205, 4.056, 21.927], [7.205, 2.579, 23.31], [6.738, 7.933, 17.722], [8.886, 2.84, 19.814], [8.955, 6.539, 23.695], [1.708, 10.122, 16.024], [3.403, 8.76, 19.32], [2.202, 6.865, 14.622], [10.009, 5.432, 17.872], [1.747, 5.124, 20.093], [1.959, 3.732, 23.736], [7.21, 1.327, 21.724], [6.203, 3.021, 16.381], [3.714, 6.582, 21.73], [0.198, 1.33, 21.729], [6.713, 5.79, 19.043], [5.458, 5.171, 22.212], [0.203, 9.302, 21.93], [7.209, 6.58, 21.733], [0.538, 8.814, 15.027], [3.704, 9.302, 21.923], [8.954, 3.731, 23.744], [9.261, 1.158, 16.613], [4.586, 0.65, 14.766], [3.707, 7.833, 23.316], [5.386, 6.332, 17.377], [0.205, 7.835, 23.323], [8.956, 5.172, 22.22], [1.954, 10.168, 20.114], [5.457, 1.288, 23.676], [7.206, 7.832, 23.32], [3.705, 1.327, 21.724], [9.006, 0.055, 20.153], [7.208, 9.299, 21.925], [5.457, 6.538, 23.689], [0.141, 9.519, 19.439], [0.204, 2.584, 23.314], [7.754, 0.381, 17.869], [5.457, 10.415, 22.207], [0.208, 6.582, 21.738], [8.954, 8.983, 23.748], [1.954, 10.419, 22.213], [5.453, 3.73, 23.736], [7.208, 7.684, 19.65], [1.379, 3.935, 15.789], [5.526, 9.315, 19.739], [5.114, 1.351, 16.689], [1.954, 1.292, 23.68], [8.954, 10.419, 22.213], [7.616, 1.466, 19.609], [1.959, 5.172, 22.214], [7.7, 4.602, 16.487], [8.952, 1.289, 23.687], [0.222, 0.939, 15.271], [3.298, 9.617, 17.587], [3.266, 9.277, 14.776], [1.339, 2.581, 14.277], [8.862, 9.391, 12.864], [0.252, 10.333, 17.633], [7.482, 6.508, 14.304], [5.878, 9.891, 17.274], [8.13, 2.443, 13.438], [5.04, 2.992, 12.428], [9.56, 2.916, 17.318], [9.087, 5.962, 11.954], [5.499, 2.561, 14.367], [5.922, 9.815, 15.194], [3.716, 3.666, 19.023], [4.644, 7.172, 15.733], [0.817, 2.544, 19.565], [4.11, 6.993, 18.675]]}, "structure_after_r2SCAN": {"cell_angstrom": [10.5, 10.5, 29.0], "elements": "O Si O Si O O Si Si O Si O Si O O O O Si O O O O Si Si O O O Si O O O O O Si O O O O Si O O O O Si O O Si Si Si O O O Si O O Si O O O O O O Si Si O O O O O Si Si Si Si O O O O O Hf O Hf O Hf O O O O Hf O O O Hf O O O Hf Hf O O O O O Hf O O O Hf O O O O O Hf Hf Hf Hf Hf Hf O O Hf O O O O Hf Hf O Hf O O Hf O Hf O O O O Hf Hf Hf O O O O O Lu Tl O Tl Lu Lu Lu O O O O Tl O Tl O", "tags": "1100011110000011101010000110011010101000100101000000110010011111111111001212111211112212122112111112212212221221121221222122121222221111221212111111111111111111", "positions_angstrom": [[6.519, 1.412, 11.907], [6.274, 1.064, 10.364], [5.775, 4.204, 5.513], [0.482, 7.724, 6.156], [7.397, 4.171, 7.523], [2.817, 3.764, 9.973], [4.49, 7.676, 11.6], [3.551, 7.514, 14.526], [3.74, 0.963, 12.6], [7.151, 4.893, 6.076], [1.87, 5.605, 8.392], [2.647, 4.184, 8.402], [4.549, 8.046, 6.414], [10.038, 4.964, 7.388], [6.791, 2.374, 9.56], [7.265, 5.096, 10.033], [6.535, 6.486, 9.71], [0.224, 9.252, 5.612], [7.664, 7.66, 9.63], [6.677, 8.81, 7.527], [4.643, 0.968, 10.197], [1.114, 0.074, 6.065], [10.056, 5.0, 5.757], [2.691, 8.866, 8.318], [0.391, 0.531, 7.433], [1.263, 5.308, 11.593], [1.978, 3.903, 11.382], [0.072, 7.45, 7.732], [1.223, 1.496, 5.283], [10.085, 5.793, 9.816], [9.488, 1.102, 12.275], [8.544, 4.627, 5.252], [2.237, 8.491, 9.881], [0.797, 4.043, 5.276], [0.946, 2.616, 11.461], [3.434, 2.932, 5.568], [6.937, 10.196, 9.853], [5.918, 7.465, 7.045], [4.088, 4.281, 7.667], [10.306, 6.548, 5.274], [4.221, 7.154, 13.084], [8.363, 1.619, 7.618], [0.286, 5.98, 8.412], [8.974, 3.339, 11.069], [2.669, 10.062, 6.118], [0.634, 7.135, 14.279], [9.507, 0.617, 8.24], [7.537, 9.067, 8.873], [5.611, 6.534, 8.338], [2.092, 7.518, 6.104], [8.942, 9.605, 8.345], [4.738, 3.371, 6.47], [7.015, 4.175, 12.491], [9.919, 1.257, 9.674], [7.131, 2.637, 8.008], [1.788, 3.089, 7.53], [0.352, 7.411, 12.686], [5.706, 2.26, 7.241], [6.842, 6.506, 6.108], [10.06, 6.094, 14.872], [4.808, 9.27, 11.656], [9.962, 2.045, 11.068], [8.121, 4.699, 11.368], [5.721, 6.791, 11.07], [2.949, 3.605, 12.63], [0.838, 7.807, 10.308], [3.349, 7.465, 10.49], [2.455, 9.936, 10.676], [3.832, 0.031, 11.283], [0.125, 6.472, 11.278], [1.808, 2.898, 5.892], [3.081, 8.616, 6.752], [1.251, 7.566, 18.937], [1.786, 8.543, 23.518], [9.73, 3.27, 14.076], [5.286, 8.541, 23.514], [6.582, 2.579, 18.252], [0.132, 5.91, 19.352], [9.048, 7.589, 19.344], [3.537, 2.144, 23.08], [7.689, 1.538, 15.271], [8.162, 4.021, 18.36], [8.897, 4.964, 19.979], [4.8, 4.224, 16.666], [3.539, 3.613, 21.689], [7.039, 3.612, 21.698], [10.04, 4.295, 15.782], [1.795, 6.1, 23.463], [2.607, 1.009, 15.214], [0.036, 3.616, 21.702], [7.036, 2.139, 23.085], [6.621, 7.66, 17.587], [8.74, 2.412, 19.604], [8.786, 6.099, 23.47], [1.623, 9.918, 15.925], [3.272, 8.483, 19.166], [2.166, 6.661, 14.573], [9.862, 5.142, 17.68], [1.589, 4.719, 19.865], [1.79, 3.292, 23.51], [7.04, 0.887, 21.499], [6.085, 2.778, 16.225], [3.545, 6.142, 21.504], [0.029, 0.89, 21.504], [6.608, 5.483, 18.842], [5.289, 4.731, 21.986], [0.034, 8.862, 21.704], [7.039, 6.14, 21.508], [0.446, 8.554, 15.032], [3.535, 8.861, 21.698], [8.784, 3.291, 23.518], [9.142, 0.868, 16.438], [4.478, 0.477, 14.58], [3.538, 7.393, 23.091], [5.253, 6.056, 17.266], [0.036, 7.395, 23.098], [8.786, 4.732, 21.994], [1.782, 9.823, 19.905], [5.288, 0.848, 23.45], [7.037, 7.392, 23.094], [3.535, 0.887, 21.498], [8.796, -0.374, 19.926], [7.039, 8.859, 21.7], [5.288, 6.097, 23.464], [-0.016, 9.157, 19.236], [0.035, 2.144, 23.088], [7.602, 0.067, 17.632], [5.288, 9.975, 21.981], [0.039, 6.142, 21.512], [8.784, 8.543, 23.522], [1.785, 9.979, 21.987], [5.284, 3.29, 23.511], [7.09, 7.368, 19.497], [1.324, 3.654, 15.654], [5.348, 9.101, 19.598], [4.996, 1.079, 16.499], [1.785, 0.852, 23.455], [8.785, 9.979, 21.988], [7.43, 1.081, 19.399], [1.79, 4.732, 21.988], [7.583, 4.296, 16.291], [8.783, 0.849, 23.461], [0.109, 0.677, 15.094], [3.19, 9.361, 17.43], [3.152, 9.103, 14.625], [1.261, 2.328, 14.096], [8.974, 9.291, 13.019], [0.117, 10.072, 17.484], [7.419, 6.387, 14.336], [5.715, 9.573, 17.027], [8.019, 2.309, 13.34], [4.969, 2.993, 12.362], [9.466, 2.629, 17.122], [9.051, 5.916, 11.926], [5.411, 2.417, 14.25], [5.798, 9.606, 14.947], [3.515, 3.29, 18.719], [4.582, 7.06, 15.671], [0.672, 2.155, 19.38], [3.985, 6.716, 18.55]]}, "run_times": ["melt and quench of 2 cells with the learned potential PET-MAD, 64 runs (160 atoms): 1,968 to 5,215 s each on 4 vCPUs (AMD EPYC, Intel Xeon).", "r²SCAN relaxation, 125 runs (160 atoms): 128 to 1,288 s each on 16 vCPUs (AMD EPYC, Intel Xeon).", "HSE06 single point, 4 runs (160 atoms): 514 to 918 s each on 16 vCPUs (AMD EPYC, Intel Xeon)."]}